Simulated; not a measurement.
{"formula": "Hf5NiSn3", "space_group": "P6_3/mcm", "property": "surface energy and work function", "of": {"face": "(1 0 -1 0)", "termination": "Sn, with Hf at 0.44 Å beneath it as cut"}, "method": {"name": "r²SCAN on a slab", "program": "dft", "known_error": "In our r²SCAN tests, work functions were 0.2 eV too low on average and up to 0.7 (37 faces of 16 crystals), and five elements' mean surface energies within 21% of measurement; compounds' are untested."}, "notes": ["The surface stress is rough: in our test on one face of a metal, it went from 0.8 to 1.9 N/m with the mesh and the thickness.", "The cut breaks 24.3 Hf–Sn (3.00 to 3.03 Å), 16.2 Hf–Hf (3.56 Å) and 8.1 Sn–Sn (3.42 Å) bonds per nm², for the two new faces together.", "The slab is bare and stoichiometric. A learned potential (PET-OMat) chose its cut and starting positions, from which r²SCAN relaxed it. A reconstruction may have been missed, and no other thickness was tried.", "The values leave out spin–orbit coupling."], "structure": {"cell": {"a": 8.541, "c": 5.779}, "sites": [["Hf", "4d", "1/3", "2/3", 0], ["Hf", "6g", 0.252, 0, 0.25], ["Ni", "2b", 0, 0, 0], ["Sn", "6g", 0.6068, 0, 0.25]], "relaxed_in": "r²SCAN", "starting_structure": "a calculated one from the Materials Project", "slab": {"atoms": 36, "thickness_A": 14.8, "surface_cell": {"a": 5.78, "b": 8.54, "gamma": 90.0}}}, "values": {"surface_energy_J_per_m2": 1.4, "work_function_eV": 4.33, "tensile_surface_stress_averaged_over_directions_N_per_m": 3.2, "outer_atoms_move_out_from_slab_middle_A": {"Sn": 0.04}}, "ground_state": {"method": "r²SCAN", "program": "dft", "energy_above_hull_meV_per_atom": 42, "magnetic_order": "none"}, "run_times": {"this_property": ["The learned potential PET-OMat, first guess at the structure, which DFT may not use (18 atoms): 8 s on 4 vCPUs (Intel Xeon).", "The learned potential PET-OMat, screening and relaxations of candidate slabs, 3 runs (at most 112 atoms): from 52 s (1 face) to 6.8 min (12 faces) on 16 vCPUs (AMD EPYC), summing to 10 min.", "r²SCAN relaxation in a fixed cell (36 atoms, 35 k-points, cell with vacuum, 7 steps): 3.3 min on 4 vCPUs (Intel Xeon 6975P-C).", "r²SCAN relaxation in a fixed cell, 3 runs (cell with vacuum): from 93 s (36 atoms, 25 k-points, 6 steps) to 18 min (54 atoms, 20 k-points, 12 steps) on 16 vCPUs (Intel Xeon), summing to 27 min.", "r²SCAN relaxation in a fixed cell (108 atoms, 12 k-points, cell with vacuum, 10 steps): 30 s on one H100 GPU.", "r²SCAN single point, 3 runs: from 2.3 min (36 atoms, 70 k-points, cell with vacuum) to 4.7 min (36 atoms, 336 k-points) on 4 vCPUs, summing to 11 min.", "r²SCAN single point, 6 runs: from 34 s (18 atoms, 588 k-points) to 11 min (54 atoms, 42 k-points, cell with vacuum) on 16 vCPUs, summing to 21 min.", "r²SCAN single point (108 atoms, 24 k-points, cell with vacuum): 17 s on one H100 GPU.", "Together these used 17 vCPU-hours and 47 s of an H100.", "These runs were for 5 cuts of its faces together."]}}